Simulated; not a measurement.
{"formula": "FrP3O8", "space_group": "P-3", "property": "band gap under pressure", "method": {"name": "r²SCAN, from cells of slightly less and more volume with the shape and atoms relaxed, at 0 K", "program": "dft", "known_error": "In our tests of r²SCAN on nine mostly stiff crystals without moments, the gap's dE/d ln V was on average 1.0 eV from the measured one and its dE/dP 7 meV per GPa, though a soft crystal's error per GPa can be many times that."}, "notes": ["The slopes leave out spin–orbit coupling, which can change them.", "The remaining notes are on the crystal's structure and ground state.", "Nearly all the compounds of Fr from which the hull is built are copies of like elements' compounds, so a missing competing phase is likelier than usual.", "The gap in r²SCAN is typically 20 to 30% too narrow, by our tests."], "values": {"gap_slope_with_pressure_meV_per_GPa": 117, "gap_slope_with_log_volume_eV": -5.7, "least_direct_gap_slope_with_log_volume_eV": -6.52, "hydrostatic_bulk_modulus_GPa": 48.6}, "structure": {"cell": {"a": 4.558, "c": 9.474}, "sites": [["Fr", "1a", 0, 0, 0], ["P", "1b", 0, 0, 0.5], ["P", "2d", "1/3", "2/3", 0.3364], ["O", "2d", "1/3", "2/3", 0.1803], ["O", "6g", 0.0479, 0.3218, 0.3954]], "relaxed_in": "r²SCAN", "starting_structure": "a guess, made by putting other elements into another crystal's structure, with its cell estimated from like compounds, by learned potentials and a fit to DFT's volumes"}, "ground_state": {"method": "r²SCAN", "program": "dft", "energy_above_hull_meV_per_atom": 5, "band_gap_eV": 5.76, "band_gap_with_spin_orbit_eV": 5.72, "magnetic_order": "none"}, "notes_on_the_results": {"notes": ["With 2% less and more volume (steps of 0.02 in ln V), and the shape and atoms relaxed, the pressure changes by +1.02 and −0.92 GPa, which is a bulk modulus of 48.6 GPa. Each 1% of volume changes a by 0.21% and c by 0.58%.", "The r²SCAN gap changes by +111 meV when squeezed and by −117 meV when stretched, so dE/d ln V is −5.70 eV and dE/dP is 117.1 meV per GPa.", "The least direct gap changes by +129 meV when squeezed and by −132 meV when stretched, so its dE/d ln V is −6.52 eV and its dE/dP is 134.0 meV per GPa."]}, "run_times": {"this_property": ["r²SCAN relaxation in a fixed cell, 5 runs (12 atoms, 243 k-points): from 10 s (1 step) to 28 s (7 steps) on 16 vCPUs (Intel Xeon), summing to 93 s.", "r²SCAN single point with band energies, 3 runs (12 atoms, 75 k-points, bands at 54 k-points): 18 to 19 s each on 4 vCPUs (Intel Xeon), summing to 55 s.", "Together these used 28 vCPU-minutes."]}}